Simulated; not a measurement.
{"formula": "Sc3ZnAl3", "space_group": "Imm2", "property": "relaxed structure and formation energy", "method": {"name": "r²SCAN", "program": "dft", "known_error": "On alloys and other crystals with few anions or none in our tests, it missed measured formation enthalpies by 0.05 eV per atom and volumes by 1.5% on average. Its competing phases and elements may have used any of our builds. Put on one zero, their energies agreed within 0.13 meV per atom in nine of ten, but about one magnetic run in fifty ended in another state."}, "notes": ["A learned potential took the relaxation's first steps, and DFT finished it. No distortion of lower symmetry was looked for, except any that an order of spins or orbitals brings, so the crystal may be unstable against one.", "The hull is built from a list of measured and predicted phases of these elements, in the same method. Most of those were relaxed by a learned potential and then loosely by DFT, which in a few left the potential's cell as it was.", "In our tests the cohesive energies of 22 transition metals missed by 0.4 eV per atom on average, and a compound carries its elements' errors in proportion.", "The states at the Fermi level are averaged over about 0.1 eV.", "A label such as Sc1 counts that element's sites, in the structure's order.", "The formation energy is relative to hcp Sc (ferromagnetic in r²SCAN, unlike the real metal; the moments lower that metal by about 40 meV per Sc atom), hcp Zn and fcc Al.", "Our list of phases has no other structure of this formula, so none was compared."], "caution": "Some of these results are doubtful; see the notes after them.", "structure": {"cell": {"a": 3.279, "b": 4.355, "c": 18.683}, "sites": [["Sc", "2a", 0, 0, 0], ["Sc", "2a", 0, 0, 0.3975], ["Sc", "2b", 0, 0.5, 0.198], ["Zn", "2b", 0, 0.5, 0.6298], ["Al", "2a", 0, 0, 0.5585], ["Al", "2a", 0, 0, 0.8396], ["Al", "2b", 0, 0.5, 0.7635]], "relaxed_in": "r²SCAN", "before_relaxation": {"source": "a calculated one from the Alexandria database", "space_group": "Imm2", "cell": {"a": 3.283, "b": 4.372, "c": 18.753}, "sites": [["Sc", "2a", 0, 0, 0], ["Sc", "2a", 0, 0, 0.3993], ["Sc", "2b", 0, 0.5, 0.1987], ["Zn", "2b", 0, 0.5, 0.6304], ["Al", "2a", 0, 0, 0.5581], ["Al", "2a", 0, 0, 0.8411], ["Al", "2b", 0, 0.5, 0.7648]]}}, "values": {"formation_energy_eV_per_atom": -0.453, "energy_above_hull_meV_per_atom": 29, "cohesive_energy_eV_per_atom": 3.93, "band_gap_eV": 0.0, "states_at_fermi_level_per_eV_per_atom": 0.61, "unenhanced_sommerfeld_coefficient_mJ_per_K2_per_mol_of_atoms": 1.44, "density_g_per_cm3": 3.5, "volume_Å3_per_atom": 19.06, "magnetic_order": "ferromagnetic", "kind_of_order_is_decided_in_this_method": false, "net_moment_μB_per_formula_unit": 0.89, "dimensions_of_bonding": 3, "is_polar": true, "nearest_neighbours_Å": {"Zn–Al": 2.5, "Al–Al": 2.6, "Sc–Al": 2.93, "Sc–Zn": 2.93}, "neighbours": {"Sc1": "2 Zn at 2.93 Å, 5 Al (4 at 2.94 and 1 at 3.00 Å) and 6 Sc (2 at 3.28 and 4 at 3.33 Å)", "Sc2": "7 Al (4 at 2.93, 2 at 2.99 and 1 at 3.01 Å) and 6 Sc (2 at 3.28 and 4 at 3.33 Å)", "Sc3": "8 Al (4 at 2.99, 2 at 3.08 and 2 at 3.11 Å), 4 Zn at 3.01 Å and 2 Sc at 3.28 Å", "Zn": "3 Al (1 at 2.50 and 2 at 2.55 Å) and 6 Sc (2 at 2.93 and 4 at 3.01 Å)", "Al1": "2 Zn at 2.55 Å (117° apart), 7 Sc (4 at 2.94, 1 at 3.01 and 2 at 3.08 Å) and 2 Al at 3.28 Å", "Al2": "4 Al (2 at 2.60 and 2 at 3.28 Å, the nearest two 114° apart) and 7 Sc (4 at 2.93, 1 at 3.00 and 2 at 3.11 Å)", "Al3": "1 Zn at 2.50 Å, 2 Al at 2.60 Å and 6 Sc at 2.99 Å"}, "shortest_distances_of_other_pairs_Å": {"Zn–Zn": 3.28}, "lowest_mixture_of_other_formulas": [{"formula": "ScAl2", "space_group": "Fd-3m", "share_of_atoms": 0.429, "formation_energy_eV_per_atom": -0.53, "structure_is_from": "the Materials Project"}, {"formula": "Sc4Zn3Al", "space_group": "R-3m", "share_of_atoms": 0.286, "formation_energy_eV_per_atom": -0.428, "structure_is_from": "Alexandria"}, {"formula": "Sc4ZnAl3", "space_group": "R-3m", "share_of_atoms": 0.286, "formation_energy_eV_per_atom": -0.463, "structure_is_from": "Alexandria"}], "energy_above_that_mixture_meV_per_atom": 29}, "notes_on_the_results": {"notes": ["The magnetic order is undecided, since the lowest states are too close to rank with confidence. DFT often gives a metal weak moments that the real one lacks, so this one's may not be real."]}, "run_times": {"relaxation_and_ground_state": ["The learned potential PET-MAD, first guess at the structure, which DFT may not use (7 atoms): 12 s on 4 vCPUs (AMD EPYC).", "r²SCAN single point, 6 runs (7 atoms): from 11 s (400 k-points, light settings) to 32 s (400 k-points, spin-polarised, light settings) on 4 vCPUs (AMD EPYC), summing to 2.2 min.", "r²SCAN single point, 12 runs (spin-polarised): from 18 s (7 atoms, 675 k-points) to 84 s (28 atoms, 100 k-points, light settings) on 16 vCPUs (AMD EPYC), summing to 7.1 min.", "r²SCAN relaxation (7 atoms, 336 k-points, spin-polarised, 4 steps): 16 s on 16 vCPUs (AMD EPYC).", "r²SCAN single point with band energies (7 atoms, 720 k-points, bands at 282 k-points, spin-polarised): 21 s on 16 vCPUs (AMD EPYC).", "Together these used 2.2 vCPU-hours."]}}